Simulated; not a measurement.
{"formula": "AgZn3GaS5", "space_group": "P1", "property": "Bader charges", "method": {"name": "r²SCAN, with Bader's analysis of the density", "program": "our DFT code", "known_error": "In our tests on over 100 crystals, our DFT code's and VASP's mean charges of an element differed by 0.01 e in the median, and by about 0.3 e at most, in perchlorates, where our DFT code's match a calculation with all the electrons."}, "notes": ["A Bader charge is not an oxidation state: in a salt it's usually smaller, and in an alloy it also counts how the atoms share the space.", "Our own script averages the atoms' charges, and gives any maximum of the density on a bond between two like atoms of a non-metal or metalloid to those atoms.", "The remaining notes are on the crystal's structure and ground state.", "r²SCAN puts Cu's and Ag's filled d levels too high, so such a compound's gap is typically 0.6 to 1.1 eV too narrow, and can close."], "structure": {"cell": {"a": 6.339, "b": 6.667, "c": 10.193, "alpha": 70.96, "beta": 90.01, "gamma": 89.96}, "sites": [["Ag", "1a", 0, 0, 0], ["Ag", "1a", 0.4981, 0.1332, 0.4019], ["Zn", "1a", 0.0059, 0.7864, 0.4074], ["Zn", "1a", 0.0068, 0.4078, 0.1987], ["Zn", "1a", 0.4972, 0.3437, 0.9976], ["Zn", "1a", 0.509, 0.9243, 0.8077], ["Zn", "1a", 0.5125, 0.5243, 0.603], ["Zn", "1a", 1.0033, 0.5958, 0.8032], ["Ga", "1a", 0.0053, 0.1915, 0.6006], ["Ga", "1a", 0.5059, 0.7269, 0.203], ["S", "1a", 0.1008, 0.1284, 0.402], ["S", "1a", 0.1358, 0.5154, 0.6055], ["S", "1a", 0.1351, 0.3566, 1.0016], ["S", "1a", 0.1396, 0.9303, 0.7843], ["S", "1a", 0.1459, 0.7207, 0.2164], ["S", "1a", 0.6027, 0.9988, 0.0089], ["S", "1a", 0.6341, 0.6001, 0.7979], ["S", "1a", 0.637, 0.774, 0.4003], ["S", "1a", 0.638, 0.4183, 0.1881], ["S", "1a", 0.6458, 0.1927, 0.6182]], "relaxed_in": "r²SCAN", "starting_structure": "a calculated one from the Materials Project"}, "values": {"mean_charges_e": {"Ag": 0.42, "Zn": 0.97, "Ga": 1.34, "S": -0.94}, "mean_basin_volumes_Å3": {"Ag": 21.5, "Zn": 13.2, "Ga": 12.4, "S": 26.0}}, "ground_state": {"method": "r²SCAN", "program": "our DFT code", "energy_above_hull_meV_per_atom": 13, "magnetic_order": "none"}, "run_times": {"this_property": ["Our DFT code, r²SCAN single point with Bader charges (20 atoms, 90 k-points): 29 s on 16 vCPUs (Intel Xeon)."]}}